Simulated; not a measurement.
{"series": "ZrF4*, on the clean faces of conductors", "what_changes": "the face", "about": "These values are gathered from the members' own records, and the series may have further members that aren't given here. A pair of members is compared in the methods that have both. The methods disagree on it if two put it in opposite orders, each by more than any stated margin, and it's otherwise too close to tell if one is within that margin. Signs are counted likewise. A percentage is null where the mean size is within the margin. Agreement between methods doesn't show that they're right.", "quantities": [{"quantity": "the energy of ZrF4(g) → ZrF4*, in eV", "methods_and_checks": ["Plane-wave PAW DFT. rev-vdW-DF2 made the structures and vibrations, from starts that learned potentials proposed, and r²SCAN+rVV10, optB88-vdW and RPBE are single points on those structures. optB88-vdW is close kin to rev-vdW-DF2, so their agreement shows little, and RPBE has no dispersion, so it binds large fragments too weakly. A star marks what is adsorbed. Each fragment is alone in its cell on a clean face, where a film that grows is crowded and rough. Energies are electronic, with no zero-point energy unless they say so. Against 9 binding energies of H, O and small molecules on Ru, Rh and Ir, derived from measurements, the mean absolute error was 0.33 eV (29% of the mean size) in rev-vdW-DF2, 0.49 (43%) in r²SCAN+rVV10, 0.33 (29%) in optB88-vdW and 0.29 (25%) in RPBE. In rev-vdW-DF2, all of them were too strong. RPBE's error is mostly that of NH₃ and two alkanes, which it binds too weakly or not at all. In rev-vdW-DF2, 7 differences between them of over 0.2 eV (0.61 on average) were 25% off, and 100% had the right sign. So rev-vdW-DF2 missed our pass mark (0.2 eV and 25%, with differences under 50% off and 85% right in sign). Trends between faces are barely tested. No measured case had a halogen, a precursor or a large ligand, or was on Mo or a compound. In all 26 whole reactions that were checked against tabulated enthalpies (of metal halides, carbonyls and RuO₄), all four methods put the way from the gaseous precursor to the film too far uphill, by a mean 1.6 to 1.9 eV a molecule (47% to 57% of the mean size). Their spread doesn't show this error, and how it's shared among the steps is unknown."], "members": [{"member": "D0₂₃-ZrAl₃(110)", "rev-vdW-DF2": -2.19, "r²SCAN+rVV10": -2.58, "optB88-vdW": -2.27, "RPBE": -1.07}, {"member": "ZrSi₂(021)", "rev-vdW-DF2": -1.19, "r²SCAN+rVV10": -1.5, "optB88-vdW": -1.26, "RPBE": 0.11}], "agreement": {"margin": 0.05, "all methods but RPBE": {"on_each_member's_sign": {"agree": 2, "disagree": 0}, "on_each_pair's_order": {"agree": 1, "disagree": 0}}, "all methods": {"on_each_member's_sign": {"agree": 1, "disagree": 1}, "on_each_pair's_order": {"agree": 1, "disagree": 0}}, "r²SCAN+rVV10 against rev-vdW-DF2": {"on_each_member's_sign": {"agree": 2, "disagree": 0}, "on_each_pair's_order": {"agree": 1, "disagree": 0}, "mean_difference": -0.35, "mean_absolute_difference_as_percent_of_the_mean_size": 20.7, "mean_absolute_difference_in_changes_between_members_as_percent_of_their_mean_size": 8.0}, "optB88-vdW against rev-vdW-DF2": {"on_each_member's_sign": {"agree": 2, "disagree": 0}, "on_each_pair's_order": {"agree": 1, "disagree": 0}, "mean_difference": -0.075, "mean_absolute_difference_as_percent_of_the_mean_size": 4.4, "mean_absolute_difference_in_changes_between_members_as_percent_of_their_mean_size": 1.0}, "RPBE against rev-vdW-DF2": {"on_each_member's_sign": {"agree": 1, "disagree": 1}, "on_each_pair's_order": {"agree": 1, "disagree": 0}, "mean_difference": 1.21, "mean_absolute_difference_as_percent_of_the_mean_size": 71.6, "mean_absolute_difference_in_changes_between_members_as_percent_of_their_mean_size": 18.0}}}]}